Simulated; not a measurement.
{"formula": "BaCrTeO6", "space_group": "C2", "property": "spontaneous polarisation and its reversal", "method": {"name": "r²SCAN, with a search for a non-polar structure from which the Berry phase could be followed, at 0 K", "program": "The DFT code, with our own scripts for that search", "known_error": "The error of these figures isn't known, since our tests against measurement counted no such run."}, "notes": ["Of five far references that were found, DFT was given only the two that a learned potential, PET-OMat, chose after relaxing each itself. No value here is the potential's.", "References were sought only in the cell of the crystal's magnetic order. An antipolar order that needs a larger cell wasn't tried, and could lie far lower, even below the crystal.", "The search can miss a real ferroelectric, as in our tests it did NaNO₂, which reverses by turning its groups.", "The values leave out spin–orbit coupling.", "The remaining notes are on the crystal's structure and ground state.", "r²SCAN can choose the wrong magnetic order, or give one to a crystal that really has none."], "caution": "Some of these results are doubtful; see the notes after them.", "values": {"spontaneous_polarisation_μC_per_cm2": null, "switching_barrier_upper_bound_meV_per_atom": null, "polar_well_depth_upper_bound_meV_per_atom": null, "ideal_switching_field_upper_bound_MV_per_cm": null}, "structure": {"cell": {"a": 5.215, "b": 8.814, "c": 5.781, "beta": 91.28}, "sites": [["Ba", "2a", 0, 0, 0], ["Cr", "2b", 0, 0.6728, 0.5], ["Te", "2b", 0, 0.3308, 0.5], ["O", "4c", 0.1094, 0.4986, 0.6883], ["O", "4c", 0.1949, 0.1919, 0.6893], ["O", "4c", 0.1955, 0.7982, 0.6893]], "relaxed_in": "r²SCAN", "starting_structure": "a calculated one from the Alexandria database"}, "ground_state": {"method": "r²SCAN", "program": "dft", "energy_above_hull_meV_per_atom": 30, "magnetic_order": "antiferromagnetic"}, "notes_on_the_results": {"notes": ["This run failed a check, so its figures are only in these notes, as calculated, and aren't given as values. The non-polar structure that was found is so distant that, without a firm path to it, it says little of the polar well.", "No polarisation or barrier is given. The reference is a non-polar structure halfway to the reversed crystal, but the moments change on the way to it. Each atom is taken straight to a nearby place of its kind in the reversed copy, so routes on which a group turns far, and most on which layers slide, aren't tried.", "Relaxed with its symmetry held, the reference has space group C2/m, and came out 268 meV per atom above the crystal.", "With its own axes and origin, it has a = 6.987 Å, b = 7.596 Å, c = 5.17 Å and beta = 102.83°, with Ba at 2a (0, 0, 0), Cr at 2b (0, 0.5, 0), Te at 2d (0, 0.5, 0.5), O at 4i (0.2916, 0, 0.7029) and O at 8j (0.1136, 0.3361, 0.7794).", "The search found only far references, which take a large shear, or a shift of over 1.2 Å for some atom or 0.56 Å as a root mean square. A real crystal may well not switch by so long a route.", "The remaining notes are on the crystal's structure and ground state.", "Without a U, the gap in r²SCAN of a compound with moments on an open d shell can be several times too narrow."]}, "run_times": {"this_property": ["The learned potential PET-OMat, screening of polarisation-switching paths (18 atoms, 5 paths): 24 s on 4 vCPUs (Intel Xeon).", "r²SCAN relaxation, 6 runs (18 atoms, spin-polarised): from 20 s (80 k-points, 3 steps) to 66 s (90 k-points, 19 steps) on 16 vCPUs (AMD EPYC), summing to 3.8 min.", "r²SCAN single point with band energies, 2 runs (18 atoms, 150 k-points, spin-polarised): 31 s (bands at 68 k-points) and 35 s (bands at 278 k-points) on 16 vCPUs.", "r²SCAN single point with Berry-phase polarisation, 11 runs (18 atoms, 96 k-points, spin-polarised): 15 to 35 s each on 16 vCPUs, summing to 4.5 min.", "Together these used 2.5 vCPU-hours."]}}